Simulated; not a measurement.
{"formula": "K3TeCl", "space_group": "P2_1/m", "property": "orbital make-up of the electronic states", "method": {"name": "r²SCAN+rVV10, with Löwdin's projections of the states", "program": "our DFT code", "known_error": "In our tests on 61 crystals, our DFT code and VASP agreed within 0.05 eV on a centre and 1 point on a share nine times in ten, but another choice of orbitals often changes a share by 10 to 60% of itself, and typically moves a centre by 0.1 eV, or by 0.3 for an early metal's d and 0.7 for a metal's p."}, "notes": ["Our DFT code projects the states on free atoms' orbitals, made orthogonal by Löwdin's method, and our own script averages over energy, so counts and shares are approximate.", "A shell's centre is the mean energy of the middle 80% of its filled states, over all its element's atoms, and its marks are the means around their 10% and 90% points. Its count includes its share of the bonds, so a formally empty shell has one too.", "Energies are from the valence-band top, and states are counted down to −17 eV. A shell may have gaps between its marks, so its centre is a mean and needn't be a level. Weight in a distant band can pull a mark far out, and the centre too.", "The shares of the highest filled and the lowest empty state are means over any states that are degenerate with them. Those within 0.3 eV can differ, since a flatter band nearby can outweigh that state.", "These states are calculated without spin–orbit coupling, which would split Te 5p.", "The remaining notes are on the crystal's structure and ground state.", "The gap in r²SCAN+rVV10 is typically 20 to 30% too narrow, by our tests."], "caution": "Some of these results are doubtful; see the notes after them.", "structure": {"cell": {"a": 8.885, "b": 4.814, "c": 9.162, "beta": 97.31}, "sites": [["K", "2e", 0.0945, 0.25, 0.3187], ["K", "2e", 0.3187, 0.25, 0.9633], ["K", "2e", 0.6215, 0.25, 0.384], ["Te", "2e", 0.6433, 0.25, 0.7724], ["Cl", "2e", 0.1398, 0.25, 0.6575]], "relaxed_in": "r²SCAN+rVV10", "starting_structure": "a calculated one from the Alexandria database"}, "values": {"filled_shells": {"K 3p": {"electrons_per_atom": 6.0, "centre_eV": -14.03, "lower_mark_eV": -14.2, "upper_mark_eV": -13.9}, "Te 5s": {"electrons_per_atom": 1.8, "centre_eV": -9.11, "lower_mark_eV": -9.2, "upper_mark_eV": -9.1}, "Te 5p": {"electrons_per_atom": 5.4, "centre_eV": -0.7, "lower_mark_eV": -1.1, "upper_mark_eV": -0.3}, "Cl 3p": {"electrons_per_atom": 5.8, "centre_eV": -3.56, "lower_mark_eV": -3.8, "upper_mark_eV": -3.4}}, "shares_within_0.3_eV_of_the_valence_band_top_percent": {"Te 5p": 96, "the rest": 4}, "shares_within_0.3_eV_of_the_conduction_band_bottom_percent": {"Te 5s": 11, "Te 5p": 5, "Cl 3p": 1, "the rest": 84}, "shares_of_the_highest_filled_state_percent": {"Te 5p": 97, "the rest": 3}, "shares_of_the_lowest_empty_state_percent": {"Te 5s": 12, "Te 5p": 1, "the rest": 86}}, "ground_state": {"method": "r²SCAN+rVV10", "program": "our DFT code", "energy_above_hull_meV_per_atom": 56, "magnetic_order": "none"}, "notes_on_the_results": {"notes": ["The highest energy at which K 3p holds most of the states is −13.81 eV, and the next band begins 4.55 eV above that.", "The rest of the states lies in shells that aren't named, such as most elements' outer s, or in no orbital, as between the atoms. At the conduction-band bottom it is so large that the named shells are a poor description. Most metals' empty p shells aren't projected on, so their neighbours' counts and shares take in part of that weight."]}, "run_times": {"this_property": ["Our DFT code, r²SCAN+rVV10 single point with density of states (10 atoms, 45 k-points, 504-point k-mesh for the density of states): 48 s on 16 vCPUs (Intel Xeon)."]}}